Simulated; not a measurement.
{"material": "amorphous SiO₂/largely crystalline HfO₂ with an oxide layer of 75% Yb and 25% Ta", "family": "dipole layers between amorphous silica and largely crystalline hafnia", "design": {"dopant": "Yb", "codopant": "Ta", "share": 25}, "added_cations_1e14_per_cm2": {"Ta": 1.81, "Yb": 5.44}, "method": "Learned potentials made this structure. NEP89 quenched the two films, and PET-MAD relaxed them, and then, with every mass set to 25 u, melted the middle of the stack at 5000 K, held it at 3200 K for 4.5 ps, cooled it to 1400 K in 9 ps and then to 100 K, and relaxed it. r²SCAN in VASP at 420 eV (PAW, Γ point, dipole correction) then relaxed it for up to 12 steps, towards 0.12 eV/Å. Atoms tagged 0 stayed where the potentials put them, and those tagged 2 moved as one body. A threshold shift is the vacuum step of a blank, which is the same stack with a layer of HfO₂, less this stack's. The learned potential is poor for open 4f shells, so it melted Lu in place of Yb, and only the DFT relaxation tells the two apart. There Yb is trivalent, with its 4f electrons held in the core, so their levels are left out of the gap. Our DFT code has no PAW file of Eu, Gd or Yb with 4f in the core, so VASP calculated these cells. The undoped ones are our DFT code's.", "check_against_measurements": "This method missed its check: for six elements, differences between mean shifts were 0.32 V off, where 0.25 was allowed and predicting no change gives 0.44. That supports a large change's direction, and not its size. The other quantities are unchecked. No measured shift was compared for Yb.", "limits": "There is no silicon channel, gate metal or fixed charge, and the layer was put at the interface by hand. The potentials have no explicit long-range electrostatics. PET-MAD's energies favour large dipoles more than r²SCAN's do, so it probably exaggerates differences between layers. The slab's free faces can set its gap. The melt's height is fixed by an assumed volume for each oxide, which the added thickness mostly repeats.", "note": "This is one small glass. Its step scatters from glass to glass by 0.6 to 1.2 V, depending on the layer, so only the mean of many is a prediction. A state's shares are of its weight inside VASP's PAW spheres, and another division would give other shares.", "zero_of_the_shifts": "The blank only adds HfO₂ to HfO₂, which should shift nothing, yet its vacuum step lies 0.26 ± 0.05 V from that of the stack with no layer, for an unknown cause. So the zero of these shifts is unsure by about that much, and those from the blank were mostly more negative than the measured ones.", "threshold_shift_of_all_cells_V": {"mean": 0.003, "standard_error": 0.075, "cells": 128, "mean_from_the_stack_with_no_layer": 0.268}, "r2SCAN": {"vacuum_step_hafnia_less_silica_eV": -2.255, "slab_gap_eV": 3.219, "highest_filled_state_shares": {"O": 0.92, "Si": 0.02, "Hf": 0.0, "Yb": 0.06, "Ta": 0.0}, "lowest_empty_state_shares": {"O": 0.15, "Si": 0.0, "Hf": 0.85, "Yb": 0.0, "Ta": 0.0}, "threshold_shift_V": 0.252, "largest_force_left_eV_per_angstrom": 0.076, "dopants": {"Ta": {"effective_coordination_number": 4.98, "oxygen_bond_angstrom": 1.946, "share_of_its_oxygens_on_Si": 0.09, "share_of_its_oxygens_on_Hf": 0.73}, "Yb": {"effective_coordination_number": 5.14, "oxygen_bond_angstrom": 2.194, "share_of_its_oxygens_on_Si": 0.42, "share_of_its_oxygens_on_Hf": 0.58}}, "Si_O_Si_bridges": 42, "oxygens_on_one_Si": 12, "O_O_bonds": 0}, "structure_from_the_learned_potentials": {"cell_angstrom": [10.5, 10.5, 30.0], "elements": "O O Si O Si Si Si O O O O Si O O O O O O O Si O Si O Si O Si Si O O Si O Si O O O O O Si O O Si O Si Si O O Si O O O O Si Si O O O Si O Si O O O O O O O O Si O Si Si O Hf O O Hf O Hf O O Hf O Hf O O O O O Hf Hf O O Hf O O O O Hf O O Hf O O O O O O O Hf Hf O O O O Hf O Hf O Hf Hf O O Hf Hf Hf O O Hf O O Hf O Hf O O O O Hf O Hf O O O O O O O O O O Yb O O O O Yb Yb O O Yb O Ta Yb O Yb Ta", "tags": "0111000110110110100101010110110110111100010001011111101100011000100111012211111112222121122112112121121111221221212222211222112122222111221121211111111111111111111111", "positions_angstrom": [[1.367, 3.552, 9.322], [1.149, 4.656, 11.489], [7.011, 4.711, 9.846], [5.138, 4.722, 13.466], [2.68, 0.043, 7.527], [1.785, 3.06, 7.826], [7.221, 2.867, 6.211], [5.015, 9.921, 13.755], [8.83, 8.892, 11.136], [1.906, 1.447, 7.759], [6.65, 10.429, 11.807], [3.708, 7.714, 12.506], [5.672, 4.278, 8.914], [0.259, 7.494, 17.659], [2.104, 9.006, 16.695], [3.459, 10.0, 8.873], [9.125, 0.201, 13.454], [0.466, 3.497, 6.9], [2.461, 7.602, 8.852], [10.282, 9.632, 13.863], [6.526, 1.433, 5.809], [1.152, 6.083, 12.137], [8.234, 2.994, 7.563], [7.822, 10.123, 10.748], [9.153, 5.465, 6.833], [6.069, 5.783, 12.731], [8.383, 1.557, 13.978], [6.089, 9.77, 7.043], [8.63, 0.984, 10.555], [5.824, 0.562, 13.072], [8.081, 5.749, 9.151], [10.445, 8.703, 11.068], [10.454, 2.465, 11.253], [5.876, 3.805, 6.424], [9.859, 8.404, 14.825], [0.423, 7.148, 11.171], [5.229, 7.185, 12.699], [1.313, 3.217, 10.864], [10.291, 7.312, 8.146], [7.688, 7.738, 7.621], [4.943, 3.433, 7.734], [6.692, 4.687, 15.933], [8.811, 6.591, 7.954], [9.366, 3.856, 6.68], [3.839, 0.305, 6.379], [3.666, 8.418, 11.026], [5.399, 0.698, 6.776], [2.595, 2.354, 11.327], [7.971, 3.487, 10.327], [7.422, 5.986, 13.664], [2.602, 0.987, 13.686], [8.832, 2.437, 11.185], [0.319, 5.603, 15.032], [5.242, 8.067, 8.833], [6.453, 5.413, 11.194], [8.407, 2.612, 12.74], [3.756, 8.474, 9.405], [8.5, 3.417, 5.291], [6.584, 8.789, 8.211], [4.864, 1.814, 12.573], [2.737, 6.328, 12.455], [1.533, 9.385, 7.23], [3.312, 3.668, 7.524], [7.314, 9.8, 9.26], [6.838, 1.2, 14.221], [0.505, 9.265, 9.623], [5.182, 1.82, 7.966], [7.592, 5.864, 15.269], [0.24, 5.881, 13.467], [3.298, 2.159, 12.793], [1.046, 8.33, 8.409], [0.528, 9.354, 12.443], [8.326, 9.676, 23.175], [4.828, 0.612, 24.702], [3.69, 3.68, 16.365], [10.424, 9.205, 16.651], [1.08, 9.335, 21.021], [1.98, 3.519, 17.38], [5.058, 10.446, 16.47], [4.686, 4.717, 21.094], [10.038, 0.148, 20.241], [10.074, 5.544, 22.893], [1.322, 4.425, 23.179], [3.076, 0.288, 22.89], [3.074, 5.536, 22.884], [4.899, 5.213, 18.607], [10.076, 0.294, 22.882], [4.865, 1.595, 21.135], [10.124, 3.493, 20.416], [6.576, 7.012, 24.275], [1.324, 0.61, 24.703], [8.485, 10.135, 16.673], [3.11, 8.819, 20.398], [1.322, 3.052, 24.653], [6.355, 3.122, 19.41], [10.341, 3.671, 18.316], [4.821, 3.054, 24.657], [6.518, 5.002, 20.186], [3.074, 3.01, 22.697], [3.597, 7.723, 18.749], [6.753, 1.71, 20.72], [8.323, 5.864, 24.709], [0.834, 1.694, 20.674], [1.992, 6.944, 20.556], [8.136, 10.351, 21.151], [1.19, 1.851, 16.729], [10.075, 8.267, 22.696], [6.575, 8.265, 22.692], [5.924, 6.81, 17.7], [10.076, 7.014, 24.281], [4.825, 5.863, 24.698], [9.977, 5.662, 20.038], [10.076, 3.018, 22.695], [8.227, 4.162, 21.092], [3.076, 7.009, 24.272], [3.075, 8.262, 22.688], [10.077, 1.76, 24.277], [6.577, 0.293, 22.885], [6.576, 1.758, 24.28], [2.956, 1.862, 20.671], [2.948, 0.149, 19.735], [8.326, 0.611, 24.703], [1.325, 9.676, 23.174], [3.076, 1.759, 24.281], [0.004, 7.375, 20.833], [6.519, 0.3, 19.246], [8.325, 8.306, 24.648], [3.046, 5.248, 19.97], [4.824, 8.304, 24.646], [8.327, 3.052, 24.65], [4.825, 4.421, 23.178], [6.576, 5.54, 22.887], [8.326, 4.428, 23.18], [10.377, 10.5, 18.318], [4.957, 9.263, 21.045], [6.293, 6.991, 20.034], [1.328, 8.304, 24.647], [4.827, 9.675, 23.174], [9.085, 8.431, 19.99], [6.829, 8.888, 20.215], [1.327, 5.863, 24.704], [8.931, 1.875, 19.761], [6.57, 3.014, 22.699], [1.622, 6.449, 15.559], [3.016, 8.348, 13.785], [4.155, 6.743, 16.365], [9.282, 2.153, 15.185], [2.674, 3.403, 13.666], [2.973, 3.195, 19.152], [0.694, 10.42, 14.99], [9.405, 1.799, 17.384], [0.873, 4.157, 15.557], [9.275, 5.659, 15.657], [7.477, 5.496, 18.369], [1.506, 4.277, 21.032], [3.371, 9.971, 14.99], [9.539, 5.731, 17.985], [7.141, 1.868, 17.181], [2.036, 5.505, 18.134], [3.533, 5.076, 14.643], [7.181, 7.156, 16.147], [6.679, 0.016, 17.287], [0.976, 2.119, 14.658], [6.525, 8.673, 18.188], [5.692, 3.515, 17.318], [2.501, 7.234, 17.179]]}, "structure_after_r2SCAN": {"cell_angstrom": [10.5, 10.5, 30.0], "elements": "O O Si O Si Si Si O O O O Si O O O O O O O Si O Si O Si O Si Si O O Si O Si O O O O O Si O O Si O Si Si O O Si O O O O Si Si O O O Si O Si O O O O O O O O Si O Si Si O Hf O O Hf O Hf O O Hf O Hf O O O O O Hf Hf O O Hf O O O O Hf O O Hf O O O O O O O Hf Hf O O O O Hf O Hf O Hf Hf O O Hf Hf Hf O O Hf O O Hf O Hf O O O O Hf O Hf O O O O O O O O O O Yb O O O O Yb Yb O O Yb O Ta Yb O Yb Ta", "tags": "0111000110110110100101010110110110111100010001011111101100011000100111012211111112222121122112112121121111221221212222211222112122222111221121211111111111111111111111", "positions_angstrom": [[1.367, 3.552, 9.322], [1.316, 4.81, 11.368], [6.988, 4.743, 9.84], [5.153, 4.794, 13.458], [2.68, 0.043, 7.527], [1.785, 3.06, 7.826], [7.221, 2.867, 6.211], [4.997, 10.02, 13.639], [8.835, 8.985, 11.163], [1.906, 1.447, 7.759], [6.696, 10.629, 11.753], [3.712, 7.835, 12.532], [5.672, 4.278, 8.914], [0.245, 7.776, 17.716], [2.093, 9.235, 16.672], [3.459, 10.0, 8.873], [9.124, 0.324, 13.446], [0.466, 3.497, 6.9], [2.461, 7.602, 8.852], [10.299, 9.781, 13.858], [6.526, 1.433, 5.809], [1.182, 6.167, 12.13], [8.234, 2.994, 7.563], [7.859, 10.222, 10.71], [9.153, 5.465, 6.833], [6.07, 5.861, 12.706], [8.354, 1.664, 13.962], [6.089, 9.77, 7.043], [8.747, 1.049, 10.501], [5.835, 0.687, 13.027], [8.081, 5.749, 9.151], [10.448, 8.792, 11.087], [10.43, 2.693, 11.386], [5.876, 3.805, 6.424], [9.897, 8.572, 14.857], [0.433, 7.248, 11.216], [5.212, 7.256, 12.748], [1.326, 3.314, 10.876], [10.291, 7.312, 8.146], [7.688, 7.738, 7.621], [4.943, 3.433, 7.734], [6.718, 4.798, 15.898], [8.811, 6.591, 7.954], [9.366, 3.856, 6.68], [3.839, 0.305, 6.379], [3.668, 8.455, 11.024], [5.399, 0.698, 6.776], [2.579, 2.41, 11.341], [7.934, 3.513, 10.305], [7.431, 6.09, 13.616], [2.637, 1.17, 13.732], [8.823, 2.509, 11.173], [0.28, 5.767, 14.995], [5.242, 8.067, 8.833], [6.423, 5.486, 11.168], [8.279, 2.66, 12.689], [3.756, 8.474, 9.405], [8.5, 3.417, 5.291], [6.584, 8.789, 8.211], [4.885, 1.965, 12.575], [2.739, 6.44, 12.554], [1.533, 9.385, 7.23], [3.312, 3.668, 7.524], [7.314, 9.8, 9.26], [6.823, 1.255, 14.246], [0.505, 9.265, 9.623], [5.182, 1.82, 7.966], [7.56, 6.007, 15.226], [0.228, 5.882, 13.414], [3.32, 2.311, 12.794], [1.046, 8.33, 8.409], [0.537, 9.495, 12.436], [8.281, 9.958, 23.055], [4.783, 0.894, 24.582], [3.643, 3.892, 16.32], [10.447, 9.461, 16.645], [1.037, 9.604, 20.918], [1.942, 3.73, 17.329], [5.028, 10.683, 16.394], [4.646, 4.99, 20.999], [10.002, 0.444, 20.19], [10.029, 5.826, 22.774], [1.277, 4.707, 23.059], [3.031, 0.57, 22.771], [3.03, 5.818, 22.764], [4.893, 5.431, 18.514], [10.031, 0.576, 22.763], [4.818, 1.843, 21.052], [10.083, 3.771, 20.335], [6.531, 7.294, 24.156], [1.279, 0.892, 24.584], [8.495, 10.356, 16.618], [3.083, 9.068, 20.301], [1.276, 3.335, 24.533], [6.332, 3.369, 19.354], [10.305, 3.921, 18.253], [4.776, 3.336, 24.537], [6.482, 5.261, 20.093], [3.029, 3.292, 22.577], [3.59, 7.924, 18.693], [6.695, 1.923, 20.616], [8.278, 6.146, 24.59], [0.803, 1.967, 20.612], [1.956, 7.205, 20.476], [8.1, 10.602, 21.068], [1.135, 2.072, 16.7], [10.03, 8.549, 22.576], [6.53, 8.547, 22.573], [5.864, 7.047, 17.638], [10.031, 7.296, 24.162], [4.78, 6.145, 24.578], [9.962, 5.923, 19.959], [10.031, 3.3, 22.576], [8.203, 4.477, 21.0], [3.031, 7.291, 24.152], [3.03, 8.544, 22.568], [10.032, 2.043, 24.157], [6.532, 0.575, 22.766], [6.531, 2.041, 24.161], [2.917, 2.099, 20.584], [2.906, 0.398, 19.646], [8.282, 0.893, 24.583], [1.28, 9.958, 23.055], [3.031, 2.041, 24.161], [-0.034, 7.652, 20.7], [6.501, 0.526, 19.161], [8.28, 8.588, 24.529], [3.007, 5.501, 19.888], [4.78, 8.586, 24.526], [8.282, 3.334, 24.531], [4.78, 4.703, 23.058], [6.531, 5.822, 22.767], [8.281, 4.71, 23.061], [10.333, 10.768, 18.285], [4.911, 9.527, 20.949], [6.2, 7.245, 19.956], [1.282, 8.586, 24.528], [4.782, 9.957, 23.055], [8.983, 8.66, 19.919], [6.802, 9.111, 20.115], [1.282, 6.145, 24.585], [8.9, 2.148, 19.717], [6.525, 3.296, 22.58], [1.517, 6.684, 15.539], [2.983, 8.504, 13.772], [4.115, 6.955, 16.29], [9.267, 2.325, 15.127], [2.67, 3.578, 13.62], [2.956, 3.439, 19.094], [0.696, 10.619, 14.964], [9.371, 2.048, 17.338], [0.863, 4.345, 15.544], [9.244, 5.851, 15.625], [7.456, 5.79, 18.326], [1.464, 4.552, 20.937], [3.396, 10.124, 14.953], [9.512, 5.988, 17.924], [7.128, 2.082, 17.133], [2.008, 5.716, 18.077], [3.535, 5.263, 14.563], [7.079, 7.308, 16.054], [6.672, 0.227, 17.188], [0.965, 2.301, 14.617], [6.504, 8.896, 18.095], [5.638, 3.697, 17.265], [2.468, 7.44, 17.117]]}, "run_times": ["melt and quench of 2 cells with the learned potential PET-MAD, 64 runs (166 atoms): 2,061 to 5,567 s each on 4 vCPUs (AMD EPYC, Intel Xeon).", "r²SCAN relaxation in VASP, 128 runs (166 atoms): 935 to 7,889 s each on 16 vCPUs (AMD EPYC, Intel Xeon).", "HSE06 single point in VASP, 4 runs (166 atoms): 1,552 to 1,945 s each on 16 vCPUs (AMD EPYC)."]}